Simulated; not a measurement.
{"formula": "MgPd6Al8", "space_group": "R-3", "property": "relaxed structure and formation energy", "method": {"name": "r²SCAN", "program": "dft", "known_error": "On alloys and other crystals with few anions or none in our tests, it missed measured formation enthalpies by 0.05 eV per atom and volumes by 1.5% on average. Its competing phases and elements may have used any of our builds. Put on one zero, their energies agreed within 0.13 meV per atom in nine of ten, but about one magnetic run in fifty ended in another state."}, "notes": ["A learned potential took the relaxation's first steps, and DFT finished it. No distortion of lower symmetry was looked for, except any that an order of spins or orbitals brings, so the crystal may be unstable against one.", "The hull is built from a list of measured and predicted phases of these elements, in the same method. Most of those were relaxed by a learned potential and then loosely by DFT, which in a few left the potential's cell as it was.", "In our tests the cohesive energies of 22 transition metals missed by 0.4 eV per atom on average, and a compound carries its elements' errors in proportion.", "The states at the Fermi level are averaged over about 0.1 eV.", "A label such as Al1 counts that element's sites, in the structure's order.", "The formation energy is relative to hcp Mg, fcc Pd (ferromagnetic in r²SCAN, unlike the real metal; the moments lower that metal by about 10 meV per Pd atom) and fcc Al.", "Our list of phases has no other structure of this formula, so none was compared."], "structure": {"cell": {"a": 7.358, "c": 15.484}, "sites": [["Mg", "3a", 0, 0, 0], ["Pd", "18f", 0.0003, 0.3395, 0.947], ["Al", "6c", 0, 0, 0.3337], ["Al", "18f", -0.0004, 0.3322, 0.1179]], "relaxed_in": "r²SCAN", "before_relaxation": {"source": "a calculated one from the Alexandria database", "space_group": "R-3", "cell": {"a": 7.406, "c": 15.615}, "sites": [["Mg", "3a", 0, 0, 0], ["Pd", "18f", 0.0002, 0.3398, 0.9464], ["Al", "6c", 0, 0, 0.3332], ["Al", "18f", 0.0002, 0.3317, 0.1178]]}}, "values": {"formation_energy_eV_per_atom": -0.777, "energy_above_hull_meV_per_atom": 17, "cohesive_energy_eV_per_atom": 4.45, "band_gap_eV": 0.0, "states_at_fermi_level_per_eV_per_atom": 0.24, "unenhanced_sommerfeld_coefficient_mJ_per_K2_per_mol_of_atoms": 0.56, "density_g_per_cm3": 6.03, "volume_Å3_per_atom": 16.13, "magnetic_order": "none", "dimensions_of_bonding": 3, "is_polar": false, "nearest_neighbours_Å": {"Pd–Al": 2.51, "Mg–Pd": 2.63}, "neighbours": {"Mg": "6 Pd at 2.63 Å and 6 Al at 3.05 Å", "Pd": "7 Al at 2.51 to 2.67 Å, 1 Mg at 2.63 Å and 3 Pd (1 at 2.88 and 2 at 2.99 Å)", "Al1": "6 Pd at 2.57 Å and 6 Al at 3.06 Å", "Al2": "5 Pd at 2.51 to 2.67 Å, 5 Al (1 at 2.87, 2 at 2.88 and 2 at 3.06 Å) and 1 Mg at 3.05 Å"}, "lowest_mixture_of_other_formulas": [{"formula": "Pd2Al3", "space_group": "P-3m1", "share_of_atoms": 0.778, "formation_energy_eV_per_atom": -0.804, "structure_is_from": "the Materials Project"}, {"formula": "Mg3Pd2Al", "space_group": "Fd-3m", "share_of_atoms": 0.133, "formation_energy_eV_per_atom": -0.647, "structure_is_by_analogy": true}, {"formula": "PdAl", "space_group": "P2_13", "share_of_atoms": 0.089, "formation_energy_eV_per_atom": -0.926, "structure_is_from": "the Materials Project"}], "energy_above_that_mixture_meV_per_atom": 17}, "notes_on_the_results": {"notes": ["The relaxed crystal is itself among the listed phases, one from Alexandria.", "No lower state came from starting with parallel spins."]}, "run_times": {"relaxation_and_ground_state": ["The learned potential PET-MAD, first guess at the structure, which DFT may not use (15 atoms): 13 s on 4 vCPUs (AMD EPYC).", "r²SCAN single point, 2 runs (15 atoms): 14 s (162 k-points, light settings) and 16 s (50 k-points, spin-polarised) on 4 vCPUs (AMD EPYC).", "r²SCAN single point, 3 runs (15 atoms): from 10 s to 11 s (both of those: 162 k-points, spin-polarised, light settings) on 16 vCPUs (AMD EPYC), summing to 31 s.", "r²SCAN relaxation, 2 runs (15 atoms): 10 s (162 k-points, 6 steps) and 17 s (448 k-points, 4 steps) on 16 vCPUs (AMD EPYC).", "r²SCAN single point with band energies (15 atoms, 162 k-points, bands at 172 k-points): 15 s on 16 vCPUs (AMD EPYC).", "Together these used 22 vCPU-minutes."]}}